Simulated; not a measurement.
{"formula": "YPSe2S2", "space_group": "P-1", "property": "effective masses", "method": {"name": "r²SCAN+rVV10 without spin–orbit coupling or phonons, as the bare bands' conductivity masses, averaged over each edge's carriers at 300 K", "program": "The DFT code and BoltzTraP2 26.3.1", "known_error": "In our tests against HSE06 with spin–orbit coupling, r²SCAN's mean masses were 8% off for the electrons of 12 semiconductors and 13% off for the holes of nine, which were mostly too light."}, "notes": ["A carrier's mass is the harmonic mean over directions.", "The distance to the next band is the least at one k-point, among the states within 0.1 eV of the edge.", "Coordinates of k are in the reciprocal axes of the conventional cell.", "The remaining notes are on the crystal's structure and ground state.", "The gap in r²SCAN+rVV10 is typically 20 to 30% too narrow, by our tests."], "caution": "The crystal's structure or ground state is in some doubt; see the notes after the results.", "structure": {"cell": {"a": 6.588, "b": 6.807, "c": 7.045, "alpha": 83.43, "beta": 87.92, "gamma": 81.14}, "sites": [["Y", "2i", 0.2125, 0.1965, 0.0688], ["P", "2i", 0.311, 0.7741, 0.7986], ["Se", "2i", 0.0827, 0.047, 0.7298], ["Se", "2i", 0.1228, 0.5377, 0.7613], ["S", "2i", 0.3917, 0.7741, 0.0797], ["S", "2i", 0.4368, 0.2481, 0.3703]], "relaxed_in": "r²SCAN+rVV10", "starting_structure": "a calculated one from the Open Quantum Materials Database"}, "values": {"electron_mass_mₑ": 0.87, "electron_masses_by_direction_mₑ": {"at 9° from b": 0.48, "at 14° from the normal to the bc plane": 0.81, "at 13° from the normal to the ab plane": 7.0}, "electron_mass_within_layers_mₑ": 0.61, "electron_density_of_states_mass_mₑ": 1.7, "effective_density_of_conduction_states_at_300_K_per_cm3": 5.7e+19, "conduction_bottom_at": "near k = (0.05, 0, 0.25)", "distance_to_the_next_conduction_band_eV": 0.59, "hole_mass_mₑ": 1.2, "hole_masses_by_direction_mₑ": {"at 7° from b": 0.55, "at 6° from [10−1]": 1.7, "at 9° from [101]": 12}, "hole_mass_within_layers_mₑ": 0.93, "hole_density_of_states_mass_mₑ": 2.2, "effective_density_of_valence_states_at_300_K_per_cm3": 8.4e+19, "valence_top_at": "zone-boundary point k = (0.5, 0, 0)", "distance_to_the_next_valence_band_eV": 0.0}, "ground_state": {"method": "r²SCAN+rVV10", "program": "dft", "energy_above_hull_meV_per_atom": 22, "magnetic_order": "none"}, "notes_on_the_results": {"notes": ["The remaining notes are on the crystal's structure and ground state.", "Another structure of this formula, one from OQMD in space group P-1 too but with its atoms arranged differently, lies 17 meV per atom below the crystal."]}, "run_times": {"this_property": ["r²SCAN+rVV10 single point with band energies, 5 runs (12 atoms, 36 k-points): from 11 s (bands at 92 k-points) to 22 s (bands at 320 k-points) on 16 vCPUs (AMD EPYC), summing to 79 s.", "r²SCAN+rVV10 single point with band energies (12 atoms, 36 k-points, bands at 1 k-point): 12 s on 4 vCPUs (AMD EPYC).", "BoltzTraP2, band interpolation and Boltzmann transport (12 atoms, 6 bands, 598 irreducible k-points): 7 s on 4 vCPUs (AMD EPYC).", "Together these used 22 vCPU-minutes."]}}